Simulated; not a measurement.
{"formula": "CsSbF6", "space_group": "R-3", "property": "point defect", "of": {"defect": "Sb vacancy"}, "method": {"name": "r²SCAN supercell at one k-point, searched from several starting structures in PBEsol, corrected for its size, and set against HSE06's band edges", "program": "VASP 6.6.1, with our DFT code for the band edges and the permittivity, and pydefect 0.10.1 for the correction"}, "notes": ["Charges from +1 to −5 were calculated, in a supercell of 48 atoms whose images lie 9.5 Å apart. There, at one mean-value k-point, away from Γ, VASP relaxed 29 defect structures with PBEsol, and then, with r²SCAN, the best at each charge that the defect held. A relaxation stops, often at its first step in the second functional, once it is predicted to gain under 4 meV more in the first or 8 meV in the second, and that gain is counted. One that runs out of steps may have up to 50 meV left. The size correction (after Kumagai and Oba) uses a static permittivity of 4.6 to 4.8 by axis.", "Each charge's spin was chosen at a k-point that splits degenerate levels, and in PBEsol unless another came close there, so a higher one may be the true one. Only the nearest neighbours are listed, so longer bonds may be left out.", "The remaining notes are on the crystal's structure and ground state.", "The gap of a halide in r²SCAN is typically 25 to 35% too narrow, by our tests."], "caution": "Some of these results are doubtful; see the notes after them.", "values": {"stable_charges": null, "transition_levels": null, "formation_energy_with_fermi_level_at_valence_band_top_eV": null, "formation_energy_with_fermi_level_in_mid_gap_eV": null}, "structure": {"cell": {"a": 7.867, "c": 8.088}, "sites": [["Cs", "3a", 0, 0, 0], ["Sb", "3b", 0, 0, 0.5], ["F", "18f", 0.051, 0.2156, 0.6376]], "relaxed_in": "r²SCAN", "starting_structure": "a measured one from the Crystallography Open Database"}, "ground_state": {"method": "r²SCAN", "program": "our DFT code", "energy_above_hull_meV_per_atom": 0, "magnetic_order": "none"}, "notes_on_the_results": {"notes": ["The band edges are HSE06's, by our DFT code, 7.9 eV apart. Aligned by the mean electrostatic potential, HSE06's valence-band top lies 1.15 eV below r²SCAN's, and its conduction-band bottom 0.44 eV above r²SCAN's, whose gap is 6.27 eV with the supercell's settings. These values leave out spin–orbit coupling, which hardly changes the ground state's gap. Unless it is said below, a deep level stays put while those edges move, so its depth changes by that edge's shift.", "The defect's levels aren't settled, since at a charge of −1 and −4 a run didn't finish or didn't settle, and at a charge of −2, −3 and −5 the whole cell rearranged. Started from the same rearrangement, the perfect supercell gains nothing that matters in PBEsol, so the rearrangement is the defect's own, and reaches too far for this cell.", "The study goes on without counting those runs of the defect, so none of the numbers below is settled. That leaves no calculated state at a charge of −2, −4 and −5, though one there may be stable. It may lie far lower, so any formation energy below may be far too high, and any charge beyond those that were calculated is a guess. As the Fermi level rises through the gap, the defect's charge goes from +1 to 0, then −1, then −3. (+1/0) lies 3.59 eV above the valence-band top and 4.26 eV below the conduction-band bottom. (0/−1) lies 4.42 eV above the valence-band top and 3.43 eV below the conduction-band bottom. (−1/−3) isn't settled: at a charge of −2, a state that holds its hole may be missing. Whatever that state's energy, the charges −1 and −3 cross 6.07 eV above the valence-band top and 1.79 eV below the conduction-band bottom. The charge of −1 may not be stable at all, since the state at a charge of −2 may lie lower.", "At a charge of −3, with two unpaired electrons and 87% of the atoms' spin on six F, one Cs atom nearby moves 1.0 Å towards the site, and then has 7 F at 2.68 to 3.25 Å, while one other Cs atom moves 0.9 Å towards the site. At a charge of −1, with two unpaired electrons and 81% of the atoms' spin on three F, one F atom nearby moves 1.9 Å, and then has 2 F at 1.69 Å. At a charge of 0, with one unpaired electron and 84% of the atoms' spin on two F, one F atom nearby moves 2.2 Å, into the empty site, and then has 2 F at 1.62 to 1.77 Å, and 4 atoms have between them formed 2 F–F bonds of 1.41 to 1.62 Å. At a charge of +1, its 6 nearest F (at first 1.90 Å away) move by up to 0.2 Å inwards, and 6 atoms have between them formed 3 F–F bonds of 1.41 Å.", "Formation energy, not settled: 6.48 eV with the Fermi level in mid-gap (2.89 eV at the valence-band top and −0.52 eV at the conduction-band bottom), under the conditions of growth that favour the defect most, with a chemical potential, counted from the element at 0 K, of −11.12 eV for Sb, in equilibrium with F₂ gas at 1000 K and 1 bar and solid Cs₃SbF₈ (structure by analogy). Under the conditions that favour it least, it costs 9.91 eV more. Where the energy is below zero, the defect would form until it had moved the Fermi level.", "At a charge of +1 the defect can capture an electron from the conduction-band bottom, which frees 4.26 eV. Its luminescence isn't settled, since the run at a charge of 0 with the atoms held didn't finish.", "At a charge of −1, −2, −3 and −5 at least one starting structure didn't settle, or rearranged the whole cell, and is left out. At a charge of −3 or above, the vacancy's holes can bond the anions around it in many ways. So further starting structures brought those anions together, or moved one towards the empty site. The most promising new structures, if any, were also relaxed in r²SCAN, and count where it finds them clearly lower. A still lower one isn't ruled out.", "These further numbers aren't settled. States at a charge of −2, −3 and −5 aren't counted, since the whole cell rearranged. If they are counted, then by r²SCAN's own states, at +1, 0, −1, −2, −3 and −5, (0/−2) lies 3.89 eV below the conduction-band bottom, (−2/−5) lies 2.71 eV below the conduction-band bottom, the metastable (−2/−3) lies 2.15 eV below the conduction-band bottom and the uncounted state at a charge of −3 misses being stable by 0.56 eV."], "on_the_method": {"known_error": "This sort of defect wasn't checked systematically, but donors' levels deeper than 0.1 eV were 0.4 eV from measured ones on average, and anion vacancies' 0.6 eV; formation energies were 0.5 eV off for Schottky and Frenkel pairs, nearly all in halides, and a like calculation of neutral oxygen vacancies was 0.8 eV off."}}, "run_times": {"this_property": ["Our DFT code, r²SCAN single point (8 atoms, 81 k-points): 8 s on 4 vCPUs (Intel Xeon).", "Our DFT code, HSE06 single point with band energies (8 atoms, 54 k-points, bands at 1 k-point): 19 s on 16 vCPUs (AMD EPYC).", "Our DFT code, r²SCAN single point with band energies (8 atoms, 128 k-points, bands at 4 k-points): 13 s on 4 vCPUs (Intel Xeon).", "Our DFT code, r²SCAN DFPT Γ-point phonons, permittivity and Born charges with their ground state (8 atoms, 81 k-points, further k-points of its own for the field's response): 20 s on 16 vCPUs (AMD EPYC).", "pydefect, finite-size charge corrections, 25 runs: 1 to 3 s each on 4 vCPUs, summing to 51 s.", "Its runs, timed or not, include those on the perfect crystal, and any on an element, but not those behind its hull of competing phases."]}}